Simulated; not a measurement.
{"formula": "Sc5Ni2Bi", "space_group": "I4/mcm", "property": "orbital make-up of the electronic states", "method": {"name": "r²SCAN, with Löwdin's projections of the states", "program": "our DFT code", "known_error": "In our tests on 61 crystals, our DFT code and VASP agreed within 0.05 eV on a centre and 1 point on a share nine times in ten, but another choice of orbitals often changes a share by 10 to 60% of itself, and typically moves a centre by 0.1 eV, or by 0.3 for an early metal's d and 0.7 for a metal's p."}, "notes": ["Our DFT code projects the states on free atoms' orbitals, made orthogonal by Löwdin's method, and our own script averages over energy, so counts and shares are approximate.", "A shell's centre is the mean energy of the middle 80% of its filled states, over all its element's atoms, and its marks are the means around their 10% and 90% points. Its count includes its share of the bonds, so a formally empty shell has one too.", "Energies are from the Fermi level, and states are counted down to −12 eV, or −17 for Sc 3d, Bi 6s and Bi 6p. A shell may have gaps between its marks, so its centre is a mean and needn't be a level. Weight in a distant band can pull a mark far out, and the centre too.", "Densities of states are of both spins, and are converged to about 5%, except beside narrow peaks and in dips. Those at the Fermi level are averaged over about 0.1 eV, so beside a steep edge they take in its tail.", "The rest of the states lies in shells that aren't named, such as most elements' outer s, or in no orbital, as between the atoms. Most metals' empty p shells aren't projected on, so their neighbours' counts and shares take in part of that weight.", "The d shell of Sc is wide enough to take in part of the neighbours' states, so its weight in the filled states and at the Fermi level can be too high.", "These states are calculated without spin–orbit coupling, which would split Bi 6p."], "caution": "The crystal's structure or ground state is in some doubt; see the notes after the results.", "values": {"filled_shells": {"Sc 3d": {"electrons_per_atom": 1.9, "centre_eV": -1.57, "lower_mark_eV": -3.6, "upper_mark_eV": -0.2}, "Ni 3d": {"electrons_per_atom": 8.8, "centre_eV": -2.12, "lower_mark_eV": -2.7, "upper_mark_eV": -1.5}, "Bi 6s": {"electrons_per_atom": 1.7, "centre_eV": -11.62, "lower_mark_eV": -11.7, "upper_mark_eV": -9.6}, "Bi 6p": {"electrons_per_atom": 4.1, "centre_eV": -3.24, "lower_mark_eV": -4.5, "upper_mark_eV": -1.4}}, "states_at_the_fermi_level_per_eV_per_atom": 0.88, "mean_states_per_eV_per_atom_in_ranges_from_the_fermi_level": {"−1.5 to 0 eV": 0.66, "−0.3 to 0 eV": 1.0, "0 to 0.3 eV": 0.85, "0 to 1.5 eV": 1.16}, "shares_at_the_fermi_level_percent": {"Sc 3d": 70, "Ni 3d": 9, "Bi 6p": 2, "the rest": 19}, "states_at_the_fermi_level_per_eV_per_atom_of_its_element": {"Sc 3d": 0.99, "Ni 3d": 0.3, "Bi 6s": 0.012, "Bi 6p": 0.16}}, "structure": {"cell": {"a": 7.211, "c": 12.736}, "sites": [["Sc", "4c", 0, 0, 0], ["Sc", "16l", 0.1583, 0.6583, 0.1285], ["Ni", "8h", 0.3697, 0.8697, 0], ["Bi", "4a", 0, 0, 0.25]], "relaxed_in": "r²SCAN", "starting_structure": "a calculated one, made by putting other elements into a structure from the Materials Project or the Crystallography Open Database and relaxing it with the learned potential PET-OMat"}, "ground_state": {"method": "r²SCAN", "program": "our DFT code", "energy_above_hull_meV_per_atom": 18, "magnetic_order": "ferromagnetic", "kind_of_order_is_decided_in_this_method": false}, "notes_on_the_results": {"notes": ["Within 1.5 eV of the Fermi level the density of states, per eV and atom and averaged over about 0.1 eV, is highest (1.73) at +1.25 eV. It stays above half of that from +0.63 to +1.48 eV. Within 1.5 eV of the Fermi level it is lowest (0.29) at −1.40 eV.", "The remaining notes are on the crystal's structure and ground state.", "The magnetic order is undecided, since the lowest states are too close to rank with confidence. DFT often gives a metal weak moments that the real one lacks, so this one's may not be real."]}, "run_times": {"this_property": ["Our DFT code, r²SCAN single point with density of states (16 atoms, 256 k-points, 27×27×27 k-mesh for the density of states, spin-polarised): 23 min on 16 vCPUs (Intel Xeon)."]}}